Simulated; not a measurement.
{"formula": "BaCaV2O7", "space_group": "Pnma", "property": "relaxed structure and formation energy", "method": {"name": "r²SCAN", "program": "dft", "known_error": "On oxides and halides in our tests, it missed measured formation enthalpies by 0.07 eV per atom and volumes by 1% on average. Its competing phases and elements may have used one too. Put on one zero, their energies agreed within 0.13 meV per atom in nine of ten, but about one magnetic run in fifty ended in another state."}, "notes": ["A learned potential took the relaxation's first steps, and DFT finished it. No distortion of lower symmetry was looked for, except any that an order of spins or orbitals brings, so the crystal may be unstable against one.", "The hull is built from a list of measured and predicted phases of these elements, in the same method. Most of those were relaxed by a learned potential and then loosely by DFT, which in a few left the potential's cell as it was.", "In our tests the cohesive energies of 22 transition metals missed by 0.4 eV per atom on average, and a compound carries its elements' errors in proportion.", "A label such as V1 counts that element's sites, in the structure's order.", "The formation energy is relative to bcc Ba, fcc Ca, bcc V and O₂ molecules.", "Our list of phases has no other structure of this formula, so none was compared.", "In our tests on thirteen oxides of pentavalent V, the gap in r²SCAN was from 13% narrower than the measured one to 30% wider, and more often wider."], "values": {"formation_energy_eV_per_atom": -3.033, "energy_above_hull_meV_per_atom": 0, "cohesive_energy_eV_per_atom": 6.06, "band_gap_eV": 3.63, "gap_is_direct": false, "least_direct_gap_eV": 3.64, "density_g_per_cm3": 3.91, "volume_Å3_per_atom": 15.1, "magnetic_order": "none", "dimensions_of_bonding": 3, "is_polar": false, "nearest_neighbours_Å": {"V–O": 1.64, "Ca–O": 2.29, "Ba–O": 2.66}, "neighbours": {"Ba": "10 O at 2.66 to 3.19 Å [2 more O at 3.74 Å]", "Ca": "6 O (2 at 2.29, 2 at 2.36 and 2 at 2.43 Å) [CaO₆ trigonal prism]", "V1 and V2": "4 O at 1.64 to 1.82 Å [VO₄ tetrahedron, angles 102 to 114°]", "O1": "2 V at 1.79 and 1.82 Å (121° apart)", "O2": "1 V at 1.66 Å and 3 Ba (1 at 2.79 and 2 at 3.19 Å)", "O3": "1 V at 1.64 Å and 1 Ba at 2.66 Å", "O4": "1 V at 1.71 Å, 2 Ca at 2.36 and 2.43 Å and 1 Ba at 2.86 Å", "O5": "1 V at 1.69 Å, 1 Ca at 2.29 Å and 2 Ba at 2.82 and 3.01 Å"}, "shortest_distances_of_other_pairs_Å": {"Ca–V": 3.11, "V–V": 3.15, "Ba–V": 3.65, "Ca–Ca": 3.74}, "lowest_mixture_of_other_formulas": [{"formula": "Ba2V2O7", "space_group": "P-1", "share_of_atoms": 0.5, "formation_energy_eV_per_atom": -3.049, "structure_is_from": "the Materials Project"}, {"formula": "Ca2V2O7", "space_group": "P-1", "share_of_atoms": 0.5, "formation_energy_eV_per_atom": -3.016, "structure_is_from": "the Materials Project"}], "energy_above_that_mixture_meV_per_atom": 0}, "structure": {"cell": {"a": 15.481, "b": 5.786, "c": 7.418}, "sites": [["Ba", "4c", 0.2131, 0.25, 0.1376], ["Ca", "4c", 0.4463, 0.25, 0.3854], ["V", "4c", 0.1436, 0.25, 0.6615], ["V", "4c", 0.441, 0.25, 0.8051], ["O", "4c", 0.0369, 0.25, 0.559], ["O", "4c", 0.2237, 0.25, 0.5135], ["O", "4c", 0.3522, 0.25, 0.9261], ["O", "8d", 0.0587, 0.5197, 0.1596], ["O", "8d", 0.1545, 0.0164, 0.7969]], "relaxed_in": "r²SCAN", "before_relaxation": {"source": "a calculated one from the Materials Project", "space_group": "Pnma", "cell": {"a": 15.713, "b": 5.872, "c": 7.615}, "sites": [["Ba", "4c", 0.2147, 0.25, 0.1371], ["Ca", "4c", 0.4467, 0.25, 0.3871], ["V", "4c", 0.1421, 0.25, 0.6618], ["V", "4c", 0.4394, 0.25, 0.8004], ["O", "4c", 0.0348, 0.25, 0.5634], ["O", "4c", 0.221, 0.25, 0.5109], ["O", "4c", 0.3498, 0.25, 0.9194], ["O", "8d", 0.0597, 0.5185, 0.1557], ["O", "8d", 0.1536, 0.0139, 0.7952]]}}, "notes_on_the_results": {"notes": ["Through its 10 O, Ba shares edges with 4 Ba, 4 Ca and 3 V, and corners with 2 Ba and 4 V. Through its 6 O, Ca shares edges with 4 Ba, 2 Ca and 1 V, and corners with 4 V. Through its 4 O, V1 shares edges with 3 Ba, and corners with 1 Ba, 2 Ca and 1 V (V–O–V 121°). Through its 4 O, V2 shares an edge with 1 Ca, and corners with 3 Ba, 2 Ca and 1 V (V–O–V 121°).", "The relaxed crystal is itself among the listed phases, one from the Materials Project, and the Materials Project or the COD lists a sample in its space group.", "No moments survive from a start with parallel spins.", "The band gap is indirect, from a point near k = (0, 0, 0.33) to the zone-boundary point k = (0, 0, 0.5). At their nearest, the two edges' k-points lie 0.14 Å⁻¹ apart. The least direct gap lies at a point near k = (0, 0, 0.39). Here k is in the reciprocal axes of the conventional cell."]}, "run_times": {"relaxation_and_ground_state": ["The learned potential PET-OMat, first guess at the structure, which DFT may not use (44 atoms): 9 s on 4 vCPUs (AMD EPYC).", "r²SCAN single point, 2 runs (44 atoms): 19 s (18 k-points, spin-polarised) and 19 s (60 k-points) on 16 vCPUs (AMD EPYC).", "r²SCAN relaxation (44 atoms, 18 k-points, 8 steps): 22 s on 16 vCPUs (AMD EPYC).", "r²SCAN single point with band energies, 3 runs (44 atoms, 18 k-points): from 12 s (bands at 6 k-points) to 29 s (bands at 38 k-points) on 16 vCPUs (AMD EPYC), summing to 58 s.", "Together these used 32 vCPU-minutes."]}}